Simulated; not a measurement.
{"title": "On InF₃(01-12), SiCl₃(CH₃) hands one Cl to one In atom, and leaves with one of the surface's halogen atoms", "sort": "barrier of a ligand exchange", "process": "A model of a step in thermal atomic layer etching. Materials and reagents are varied systematically, so this pair needn't be a known or workable etch.", "equation": "F* + SiCl₃(CH₃) → Cl* + SiFCl₂(CH₃)", "notation": "A star marks what is bound to the surface. Each gas is the one written molecule, though some would condense or form dimers, as those of Al and Ga do strongly.", "surface": "InF₃(01-12). The reacting atom is one of the top In atoms, chosen for its low coordination. It starts with 6 F as neighbours, of which no F is terminal. Only paths that hand the ligand to that atom were searched.", "series": [{"series": "On fluorides and fluorinated surfaces, SiCl₃(CH₃) hands one Cl to a metal atom, and leaves with one of the surface's halogen atoms", "what_changes": "the surface", "here": "InF₃(01-12)"}, {"series": "On InF₃(01-12), a reagent hands one Cl to one In atom, and leaves with one of the surface's halogen atoms", "what_changes": "the reagent", "here": "SiCl₃(CH₃)"}, {"series": "On InF₃(01-12), a compound of Si hands one Cl to one In atom, and leaves with one of the surface's halogen atoms", "what_changes": "the ligands that stay", "here": "SiCl₃(CH₃)"}], "method": {"slab": "The slab was cut from the crystal, at r²SCAN+rVV10's lattice, as a stoichiometric and nonpolar one whose ending the learned potential PET-MAD chose. Both its sides were relaxed in r²SCAN+rVV10 before its lowest atoms were held. As it relaxed, the face rebuilt itself, so that its top octahedra share edges in pairs, and none has a terminal F. For this record DFT relaxed all but the 24 held atoms of the slab's 96 (In₂₄F₇₂), in a periodic cell of 11.46 by 11.74 Å at 61° (1.17 nm²) that is 27.5 Å high.", "dft": "Plane-wave PAW DFT, with a cutoff of 570 eV (around which the plane waves fade out), the Γ point alone, Gaussian smearing of 0.02 eV and a dipole correction. Each gas is one molecule in a box, at the same cutoff. Structures were converged on r²SCAN+rVV10's own forces, to 0.03 eV/Å unless a doubt says otherwise, by our optimiser, in which a learned potential only chooses the next point. Each energy is then a single point with a search for lower electronic states, magnetic ones included. The values in HSE06-D3(BJ), rev-vdW-DF2, RPBE and ωB97M-V are such single points on r²SCAN+rVV10's structures, and not those methods' own minima or saddles. RPBE has no dispersion term, so can put a state that dispersion binds, as it does a large adsorbed molecule, far too high.", "search": "Paths were searched with the potential PET-MAD (PET-MAD-S 1.6, learned from r²SCAN without spin), with D3(BJ) added. From 48 choices of reacting atoms it relaxed 211 poses with the bonds half made, tried to climb from 32 of them to saddles, and drove the bonds from 20 other starts, and found 21 paths, repeats included. The choices were of these sorts: Si goes to a bridging F of the same In atom; Si goes to a bridging F that isn't bonded to that In atom. 4 of the lowest paths were then tried in DFT. The record gives one that runs downhill from the gas if there is one, and otherwise the lowest, preferring those without side reactions. Each saddle has a negative curvature in DFT, and was followed down on both sides. A lower path, or another reaction altogether, may exist. Any barrier between the gas and the path's start wasn't searched for in DFT. Where a path's products lie above its saddle, it was ranked mostly by their energy in the potential. The potential also searched for deeper bound states, from about 30 starts in which the ligand had already passed.", "zero_point_terms": "They are harmonic, from the vibrations of 16 atoms at and around the reacting bonds, with all the others held.", "warnings": "The optimiser's points go through the program's interface for dynamics, which can warn of a trajectory's energy whenever the search jumps to an unrelated structure. A real change of electronic state at a given structure shows against its single point, and is then listed as a doubt."}, "known_errors": ["This sort missed our check against the temperatures at which chlorosilanes begin to exchange Cl for F on fluoride powders, which tests only an order. Over 14 cases, the path's highest point over the free reagent in r²SCAN+rVV10 put 16 of 22 like pairs (73%) in the measured order, where the mark was 75% and chance gives 50%. No other reagent or sort of surface was tested. Si(CH₃)₄, which doesn't react, lay above SiCl₄ on 5 of the 5 fluorides that have both values, where the mark was 5 of 6. No single step's measured barrier was found.", "A search with twice the effort and another seed led DFT to a highest saddle or a product over 0.1 eV lower in 8 of 28 repeated cases (by up to 1.19 eV), and to another sort of outcome in 3. On bare oxides alone, it found a lower one in 4 of 7. A finer k-mesh changed 14 cases' energies by 0.003 eV on average (0.4% of their mean size), and by at most 0.01.", "Molecules and crystals passed our check of the changes between like cases, against measured or tabulated enthalpies, which include the vibrations that these energies lack. r²SCAN+rVV10's mean errors, with their shares of the enthalpies' mean size, were 0.17 eV (5%) for 19 sublimations of halides, 0.10 eV (9%) for 13 gaseous dimers and adducts, 0.31 eV (33%) for 9 gas reactions that each exchange two to four F for Cl (half of it from InF₃ alone) and 0.33 eV (35%) for 4 reactions that form gaseous acetylacetonates. In the first two groups its values mostly lie above the enthalpies. On r²SCAN+rVV10's structures the four shares were 4, 8, 50 and 52% in HSE06-D3(BJ); 11, 10, 39 and 46% in rev-vdW-DF2; 43, 42, 41 and 53% in RPBE; 4, 5, 35 and 24% in ωB97M-V.", "Energies are electronic ones, extrapolated to no smearing, with no zero-point, thermal or entropy terms and no spin–orbit coupling. They hold for this slab and coverage, and the slab's size wasn't varied for this case."], "reacting_bonds": {"site_and_mechanism": "Si goes to a bridging F of the same In atom", "bonds_to_form": ["Cl98–In22", "Si97–F91"], "bonds_to_break": ["Si97–Cl98"], "bonds_free_to_break_or_stay": ["F91–In22"]}, "outcome": "Two saddles were found on the path. Off this path, a larger rise is the leaving molecule's desorption (with any later settling of the surface), after the exchange, from the most strongly bound state that a separate search found.", "values": [{"quantity": "barrier", "definition": "The energy of saddle 1 less that of the adsorbed complex. It's the path's largest rise from a minimum to a later saddle. The path itself starts 0.13 eV above the latter, and no barrier between those two was calculated.", "eV": {"r²SCAN+rVV10": 0.35, "HSE06-D3(BJ)": 0.34, "rev-vdW-DF2": 0.31, "RPBE": 0.41, "ωB97M-V": 0.34}, "agreement": "The slab's 4 methods with dispersion span 0.04 eV, or 11% of r²SCAN+rVV10's value.", "zero_point_term_to_add_eV": {"r²SCAN+rVV10": -0.01}}, {"quantity": "saddle's energy from the gas", "definition": "The energy of saddle 1 less that of the reactants apart. It's negative where the saddle lies below the gas's level.", "eV": {"r²SCAN+rVV10": -0.22, "HSE06-D3(BJ)": -0.19, "rev-vdW-DF2": -0.1, "RPBE": 0.81, "ωB97M-V": -0.21}, "agreement": "The slab's 4 methods with dispersion agree on the sign, and span 0.12 eV, or 55% of r²SCAN+rVV10's value. RPBE, without dispersion, has the opposite sign to r²SCAN+rVV10.", "zero_point_term_to_add_eV": {"r²SCAN+rVV10": 0.01}}, {"quantity": "reverse barrier", "definition": "The energy of saddle 1 less that of the path's end. It's the largest such rise on the way back from the path's end.", "eV": {"r²SCAN+rVV10": 0.94, "HSE06-D3(BJ)": 0.98, "rev-vdW-DF2": 0.9, "RPBE": 0.94, "ωB97M-V": 0.96}, "agreement": "The slab's 4 methods with dispersion span 0.08 eV, or 9% of r²SCAN+rVV10's value.", "zero_point_term_to_add_eV": {"r²SCAN+rVV10": -0.01}}, {"quantity": "largest rise", "definition": "Each method's own largest rise from one state to a later one, between the reactants and the products, among the path's states that it calculated. In r²SCAN+rVV10 it's from the adsorbed complex to saddle 1.", "eV": {"r²SCAN+rVV10": 0.35, "HSE06-D3(BJ)": 0.34, "rev-vdW-DF2": 0.31, "RPBE": 0.81, "ωB97M-V": 0.34}, "agreement": "The slab's 4 methods with dispersion span 0.04 eV, or 11% of r²SCAN+rVV10's value.", "zero_point_term_to_add_eV": {"r²SCAN+rVV10": -0.01}}, {"quantity": "adsorption energy", "definition": "The energy of the adsorbed complex less that of the reactants apart. It's negative where the gas binds, before it reacts. Only places near the reacting sites were searched.", "eV": {"r²SCAN+rVV10": -0.57, "HSE06-D3(BJ)": -0.53, "rev-vdW-DF2": -0.41, "RPBE": 0.4, "ωB97M-V": -0.55}, "agreement": "The slab's 4 methods with dispersion agree on the sign, and span 0.16 eV, or 28% of r²SCAN+rVV10's value. RPBE, without dispersion, has the opposite sign to r²SCAN+rVV10.", "zero_point_term_to_add_eV": {"r²SCAN+rVV10": 0.03}}, {"quantity": "reaction energy", "definition": "The energy of the products apart less that of the reactants apart. It's negative where the step releases energy. The surface after was relaxed from this path's end, and may not be in its lowest form.", "eV": {"r²SCAN+rVV10": -0.84, "HSE06-D3(BJ)": -0.86, "rev-vdW-DF2": -0.81, "RPBE": -0.66, "ωB97M-V": -0.84}, "agreement": "The slab's 4 methods with dispersion agree on the sign, and span 0.05 eV, or 6% of r²SCAN+rVV10's value. RPBE, without dispersion, has the same sign as r²SCAN+rVV10.", "zero_point_term_to_add_eV": {"r²SCAN+rVV10": 0.01}}, {"quantity": "reaction energy before anything leaves", "definition": "The energy of the path's end less that of the reactants apart.", "eV": {"r²SCAN+rVV10": -1.16, "HSE06-D3(BJ)": -1.16, "rev-vdW-DF2": -1.0, "RPBE": -0.13, "ωB97M-V": -1.18}, "agreement": "The slab's 4 methods with dispersion agree on the sign, and span 0.18 eV, or 16% of r²SCAN+rVV10's value. RPBE, without dispersion, has the same sign as r²SCAN+rVV10.", "zero_point_term_to_add_eV": {"r²SCAN+rVV10": 0.03}}, {"quantity": "desorption energy of what leaves", "definition": "The energy of the products apart less that of the path's end. It includes the surface's relaxation afterwards, and no barrier to it was searched for.", "eV": {"r²SCAN+rVV10": 0.33, "HSE06-D3(BJ)": 0.3, "rev-vdW-DF2": 0.19, "RPBE": -0.53, "ωB97M-V": 0.34}, "agreement": "The slab's 4 methods with dispersion agree on the sign, and span 0.15 eV, or 45% of r²SCAN+rVV10's value. RPBE, without dispersion, has the opposite sign to r²SCAN+rVV10.", "zero_point_term_to_add_eV": {"r²SCAN+rVV10": -0.02}}, {"quantity": "energy of the deepest bound state that a separate search found", "definition": "From the reactants apart. The potential proposed it, and DFT relaxed it. The way into it wasn't calculated. In it the exchange is done, and the molecule that is to leave is still adsorbed. It has the bonds In22–Cl98 2.56, In24–Cl98 2.54, F91–Si97 1.60, Si97–Cl99 2.03, Si97–Cl100 2.05 and Si97–C101 1.83 Å.", "eV": {"r²SCAN+rVV10": -1.45, "HSE06-D3(BJ)": -1.39, "rev-vdW-DF2": -1.23, "RPBE": -0.26, "ωB97M-V": -1.43}, "agreement": "The slab's 4 methods with dispersion agree on the sign, and span 0.22 eV, or 15% of r²SCAN+rVV10's value. RPBE, without dispersion, has the same sign as r²SCAN+rVV10."}, {"quantity": "rise from that state", "definition": "The energy of the leaving gas and the surface after the step, less that state's. It is the leaving molecule's desorption (with any later settling of the surface), after the exchange, from the most strongly bound state that a separate search found. It matters only if the molecule reaches that state. The other values count from the path's own states.", "eV": {"r²SCAN+rVV10": 0.62, "HSE06-D3(BJ)": 0.53, "rev-vdW-DF2": 0.42, "RPBE": -0.4, "ωB97M-V": 0.59}, "agreement": "The slab's 4 methods with dispersion span 0.20 eV, or 32% of r²SCAN+rVV10's value. RPBE, without dispersion, has the opposite sign to r²SCAN+rVV10."}], "rate_constants": {"about": "log₁₀ of rates in s⁻¹ over one saddle at one site, by harmonic transition-state theory. Each takes its method's energies, and r²SCAN+rVV10's quantum vibrations of the atoms that the zero-point terms cover, with those under 50 cm⁻¹ raised to that. The spread is that of the methods with dispersion. It isn't the whole error, since tunnelling, other paths, anharmonic motion and the other atoms' entropy are left out. None is given where a barrier is too low for the theory, or from a molecule that the method binds by under 3kT. They haven't been checked against measurements, and aren't rates of growth or etching.", "tables": [{"of": "From the gas over saddle 1. It's for a free site and an ideal gas at 1 Torr, and holds while adsorbed molecules mostly desorb again. None is given where they would mostly fill the site.", "rates": [{"celsius": 150, "log10_per_second": {"r²SCAN+rVV10": 2.8, "HSE06-D3(BJ)": 2.4, "rev-vdW-DF2": 1.4, "RPBE": -9.5, "ωB97M-V": 2.7}, "spread_in_decades": 1.4}, {"celsius": 250, "log10_per_second": {"r²SCAN+rVV10": 2.5, "HSE06-D3(BJ)": 2.2, "rev-vdW-DF2": 1.4, "RPBE": -7.5, "ωB97M-V": 2.4}, "spread_in_decades": 1.1}, {"celsius": 350, "log10_per_second": {"r²SCAN+rVV10": 2.3, "HSE06-D3(BJ)": 2.0, "rev-vdW-DF2": 1.3, "RPBE": -6.1, "ωB97M-V": 2.2}, "spread_in_decades": 1.0}]}, {"of": "From the adsorbed complex over saddle 1. The molecule can desorb instead, so this doesn't rank gases by how readily they react.", "rates": [{"celsius": 150, "log10_per_second": {"r²SCAN+rVV10": 8.7, "HSE06-D3(BJ)": 8.7, "rev-vdW-DF2": 9.1, "RPBE": null, "ωB97M-V": 8.8}, "spread_in_decades": 0.4}, {"celsius": 250, "log10_per_second": {"r²SCAN+rVV10": 9.5, "HSE06-D3(BJ)": 9.5, "rev-vdW-DF2": 9.8, "RPBE": null, "ωB97M-V": 9.6}, "spread_in_decades": 0.3}, {"celsius": 350, "log10_per_second": {"r²SCAN+rVV10": 10.0, "HSE06-D3(BJ)": 10.0, "rev-vdW-DF2": 10.3, "RPBE": null, "ωB97M-V": 10.1}, "spread_in_decades": 0.3}]}, {"of": "Backwards from the path's end over saddle 1. The molecule can desorb instead, so this doesn't rank gases by how readily they react.", "rates": [{"celsius": 150, "log10_per_second": {"r²SCAN+rVV10": 1.1, "HSE06-D3(BJ)": 0.7, "rev-vdW-DF2": 1.6, "RPBE": null, "ωB97M-V": 0.8}, "spread_in_decades": 0.9}, {"celsius": 250, "log10_per_second": {"r²SCAN+rVV10": 3.3, "HSE06-D3(BJ)": 2.9, "rev-vdW-DF2": 3.7, "RPBE": null, "ωB97M-V": 3.0}, "spread_in_decades": 0.8}, {"celsius": 350, "log10_per_second": {"r²SCAN+rVV10": 4.7, "HSE06-D3(BJ)": 4.4, "rev-vdW-DF2": 5.1, "RPBE": null, "ωB97M-V": 4.5}, "spread_in_decades": 0.7}]}]}, "states": {"about": "All of these are r²SCAN+rVV10's, unless a key names another method. An atom's number is its place in the cell, and a bonded neighbour is any atom within about 1.3 times the sum of the covalent radii, which at a saddle can be a mere contact. Energies count from the surface before the step, with any arriving gas far away. An imaginary wavenumber is from DFT's curvature along a direction that the optimiser's model gave, so its size is a lower limit. Stiff vibrations are the harmonic ones above 1300 cm⁻¹, of the atoms around the reacting bonds alone. A slab's gap and edges are those of the whole thin slab at its k-points, surface states and underside included, so they aren't the material's own. Where a molecule has no bound empty level, its LUMO is a state of its box. The dipole is the whole cell's, and is positive where its positive end is on top.", "in_order": [{"state": "the surface before the step", "is": "a minimum", "lengths_Å": {"F91–In22": 2.13}, "bonded_neighbours_Å": {"In22": "F41 2.08, F42 2.08, F74 2.09, F86 2.09, F88 2.10, F91 2.13", "F91": "In24 2.12, In22 2.13"}, "bader_charges_e": {"In22": 2.23, "F91": -0.73}, "gap_eV": {"r²SCAN+rVV10": 4.74, "HSE06-D3(BJ)": 6.19}, "band_edges_from_the_vacuum_eV": {"r²SCAN+rVV10": {"highest_filled": -9.61, "lowest_empty": -4.86}, "HSE06-D3(BJ)": {"highest_filled": -10.72, "lowest_empty": -4.54}}, "dipole_e_Å": -0.01}, {"state": "the arriving gas", "is": "a molecule of SiCH₃Cl₃", "lengths_Å": {"Si97–Cl98": 2.04}, "stiff_vibrations_per_cm": [1443, 1444, 3043, 3127, 3128], "bonded_neighbours_Å": {"Si97": "C101 1.84, Cl99 2.04, Cl98 2.04, Cl100 2.04", "Cl98": "Si97 2.04"}, "bader_charges_e": {"Si97": 2.99, "Cl98": -0.78}, "homo_lumo_gap_eV": {"r²SCAN+rVV10": 7.48, "HSE06-D3(BJ)": 8.03}}, {"state": "the adsorbed complex", "is": "a minimum off the path, the lowest that was found with the gas whole, which may lie at another site", "energy_eV": -0.57, "lengths_Å": {"Si97–Cl98": 2.04, "Cl99–In23": 3.19, "Cl100–In19": 3.27}, "stiff_vibrations_per_cm": [1434, 1441, 3039, 3124, 3145], "bonded_neighbours_Å": {"In19": "F77 2.06, F78 2.09, F80 2.10, F76 2.10, F87 2.10, F90 2.15", "In23": "F87 2.07, F85 2.09, F88 2.10, F83 2.10, F68 2.12, F92 2.13", "Si97": "C101 1.83, Cl98 2.04, Cl100 2.05, Cl99 2.06", "Cl98": "Si97 2.04", "Cl99": "Si97 2.06", "Cl100": "Si97 2.05"}, "bader_charges_e": {"In19": 2.23, "In23": 2.22, "Si97": 2.98, "Cl98": -0.77, "Cl99": -0.75, "Cl100": -0.75, "sum over the atoms from the gas": 0.07}, "gap_eV": {"r²SCAN+rVV10": 3.77, "HSE06-D3(BJ)": 4.73}, "dipole_e_Å": 0.13}, {"state": "the path's start", "is": "a minimum", "energy_eV": -0.44, "lengths_Å": {"Cl98–In22": 3.11, "Si97–F91": 3.02, "Si97–Cl98": 2.07, "F91–In22": 2.16}}, {"state": "saddle 1", "is": "a saddle", "energy_eV": -0.22, "lengths_Å": {"Cl98–In22": 2.64, "Si97–F91": 2.16, "Si97–Cl98": 2.15, "F91–In22": 2.62}, "angles_deg": {"Si97–Cl98–In22": 109, "F91–In22–Cl98": 61, "Cl98–Si97–F91": 77, "In22–F91–Si97": 109}, "imaginary_wavenumber_per_cm": 84, "stiff_vibrations_per_cm": [1438, 1452, 3039, 3118, 3169], "bonded_neighbours_Å": {"In22": "F86 2.06, F41 2.08, F74 2.09, F42 2.10, F88 2.10, Cl98 2.64", "F91": "In24 2.08, Si97 2.16", "Si97": "C101 1.84, Cl100 2.06, Cl99 2.08, Cl98 2.15, F91 2.16", "Cl98": "Si97 2.15, In22 2.64"}, "bader_charges_e": {"In22": 2.19, "F91": -0.8, "Si97": 2.97, "Cl98": -0.69}, "gap_eV": {"r²SCAN+rVV10": 3.08, "HSE06-D3(BJ)": 4.05}, "dipole_e_Å": -0.08}, {"state": "intermediate 1", "is": "a minimum", "energy_eV": -0.32, "lengths_Å": {"Cl98–In22": 2.53, "Si97–F91": 1.82, "Si97–Cl98": 2.26, "F91–In22": 3.17}}, {"state": "saddle 2", "is": "a saddle", "energy_eV": -0.3, "lengths_Å": {"Cl98–In22": 2.49, "Si97–F91": 1.76, "Si97–Cl98": 2.38, "F91–In22": 3.17}, "angles_deg": {"Si97–Cl98–In22": 115, "F91–In22–Cl98": 55, "Cl98–Si97–F91": 78, "In22–F91–Si97": 110}, "imaginary_wavenumber_per_cm": 45, "stiff_vibrations_per_cm": [1444, 1449, 3039, 3124, 3139], "bonded_neighbours_Å": {"In22": "F86 2.07, F41 2.07, F42 2.08, F88 2.11, F74 2.12, Cl98 2.49", "F91": "Si97 1.76, In24 2.15", "Si97": "F91 1.76, C101 1.84, Cl100 2.09, Cl99 2.10, Cl98 2.38", "Cl98": "Si97 2.38, In22 2.49"}, "bader_charges_e": {"In22": 2.15, "F91": -0.86, "Si97": 3.0, "Cl98": -0.63}, "gap_eV": {"r²SCAN+rVV10": 2.62, "HSE06-D3(BJ)": 3.58}, "dipole_e_Å": -0.2}, {"state": "the path's end", "is": "a minimum", "energy_eV": -1.16, "lengths_Å": {"Cl98–In22": 2.37, "Si97–F91": 1.63, "Si97–Cl98": 3.59, "F91–In22": 3.73}, "stiff_vibrations_per_cm": [1435, 1441, 3041, 3126, 3142], "bonded_neighbours_Å": {"In22": "F41 2.08, F42 2.09, F86 2.10, F88 2.13, F74 2.16, Cl98 2.37", "F91": "Si97 1.63, In24 2.26", "Si97": "F91 1.63, C101 1.82, Cl99 2.02, Cl100 2.03", "Cl98": "In22 2.37"}, "bader_charges_e": {"In22": 2.12, "F91": -0.87, "Si97": 3.08, "Cl98": -0.61}, "gap_eV": {"r²SCAN+rVV10": 2.86, "HSE06-D3(BJ)": 3.83}, "dipole_e_Å": 0.15}, {"state": "the surface after the step", "is": "a minimum", "lengths_Å": {"Cl98–In22": 2.55}, "bonded_neighbours_Å": {"In22": "F41 2.07, F42 2.08, F86 2.08, F74 2.10, F88 2.10, Cl98 2.55", "Cl98": "In24 2.53, In22 2.55"}, "bader_charges_e": {"In22": 2.16, "Cl98": -0.57}, "gap_eV": {"r²SCAN+rVV10": 3.77, "HSE06-D3(BJ)": 4.82}, "band_edges_from_the_vacuum_eV": {"r²SCAN+rVV10": {"highest_filled": -8.61, "lowest_empty": -4.84}, "HSE06-D3(BJ)": {"highest_filled": -9.32, "lowest_empty": -4.51}}, "dipole_e_Å": -0.01, "other_bonds_since_the_reactants": "In24–Cl98 formed"}, {"state": "the leaving gas", "is": "a molecule of SiCH₃Cl₂F", "lengths_Å": {"Si97–F91": 1.58}, "stiff_vibrations_per_cm": [1443, 1446, 3039, 3123, 3130], "bonded_neighbours_Å": {"F91": "Si97 1.58", "Si97": "F91 1.58, C101 1.83, Cl100 2.03, Cl99 2.03"}, "bader_charges_e": {"F91": -0.87, "Si97": 3.1}, "homo_lumo_gap_eV": {"r²SCAN+rVV10": 7.93, "HSE06-D3(BJ)": 8.3}}]}, "structures": {"about": "Positions in Å of the reacting groups and the atoms that hold them, with the vacuum along +z. The minima and saddles are r²SCAN+rVV10's. The slab is periodic in its plane, so two bonded atoms may be printed a cell apart.", "the path's start": "In22 2.00 -0.12 14.99; In24 4.39 -2.54 14.83; F41 0.41 1.09 15.57; F42 1.41 0.60 13.10; F74 3.30 1.38 15.65; F86 3.34 -1.12 13.71; F88 0.46 -1.52 14.85; F91 3.42 -1.24 16.17; Si97 2.75 -0.99 19.10; Cl98 1.10 -0.63 17.92; Cl99 2.07 -0.87 21.02; Cl100 3.40 -2.90 18.80; C101 4.06 0.27 18.82; H102 4.48 0.17 17.82; H103 3.64 1.27 18.92; H104 4.85 0.14 19.56", "saddle 1": "In22 1.93 -0.10 15.01; In24 4.47 -2.58 14.88; F41 0.30 1.07 15.56; F42 1.45 0.63 13.11; F74 3.29 1.36 15.62; F86 3.30 -1.16 13.89; F88 0.41 -1.52 14.69; F91 3.90 -1.21 16.34; Si97 3.40 -1.28 18.43; Cl98 1.50 -0.87 17.50; Cl99 2.59 -1.40 20.35; Cl100 4.15 -3.19 18.24; C101 4.56 0.15 18.57; H102 5.20 0.26 17.70; H103 3.97 1.06 18.70; H104 5.16 0.01 19.48", "saddle 2": "In22 1.83 -0.08 15.02; In24 4.51 -2.67 14.89; F41 0.16 1.02 15.55; F42 1.49 0.63 13.10; F74 3.30 1.34 15.59; F86 3.37 -1.13 14.13; F88 0.37 -1.53 14.56; F91 4.24 -1.38 16.60; Si97 3.84 -1.54 18.30; Cl98 1.73 -0.93 17.35; Cl99 2.66 -2.10 19.95; Cl100 5.01 -3.26 18.30; C101 4.66 0.02 18.84; H102 5.44 0.31 18.14; H103 3.92 0.82 18.90; H104 5.08 -0.12 19.84", "the path's end": "In22 1.79 -0.12 15.08; In24 4.55 -2.70 14.85; F41 0.08 1.00 15.49; F42 1.56 0.61 13.13; F74 3.27 1.37 15.60; F86 3.50 -1.07 14.29; F88 0.40 -1.56 14.35; F91 4.67 -1.68 16.87; Si97 5.09 -1.12 18.34; Cl98 1.67 -1.10 17.23; Cl99 4.34 -2.47 19.64; Cl100 7.11 -1.24 18.30; C101 4.52 0.59 18.61; H102 5.09 1.27 17.97; H103 3.46 0.69 18.38; H104 4.69 0.86 19.65", "the deeper bound state": "In22 1.96 -0.09 14.97; In24 4.44 -2.54 14.89; F41 0.35 1.03 15.67; F42 1.39 0.62 13.10; F74 3.21 1.49 15.55; F86 3.45 -1.02 13.85; F88 0.46 -1.54 14.80; F91 1.49 -4.57 17.53; Si97 0.27 -4.08 18.44; Cl98 3.35 -1.25 16.78; Cl99 1.03 -3.97 20.32; Cl100 -0.22 -2.18 17.85; C101 -1.19 -5.18 18.34; H102 -1.58 -5.18 17.33; H103 -0.91 -6.20 18.62; H104 -1.96 -4.82 19.03"}, "run_times": ["search for a molecule's low forms with the learned potential OrbMol-v2, 2 runs (8 atoms): 15 to 17 s each on 8 vCPUs (AMD EPYC, Intel Xeon).", "search for the step's paths with the learned potential PET-MAD and D3(BJ) (104 atoms): 2,909 s on 16 vCPUs (Intel Xeon).", "r²SCAN+rVV10 relaxation, with the learned potential PET-MAD choosing the steps, 12 runs (96 to 104 atoms): 25 to 120 s each on 16 vCPUs (AMD EPYC, Intel Xeon).", "r²SCAN+rVV10 single point, with a search for lower electronic states, 17 runs (96 to 104 atoms): 42 to 221 s each on 16 vCPUs (AMD EPYC, AMD EPYC 9755, Intel Xeon, Intel Xeon Platinum 8488C).", "r²SCAN+rVV10 relaxation of a molecule in the DFT code, with the learned potential PET-MAD choosing the steps, 3 runs (8 atoms): 37 to 61 s each on 8 vCPUs (AMD EPYC, Intel Xeon).", "r²SCAN+rVV10 single point of a molecule in the DFT code, with a search for lower electronic states, 5 runs (8 atoms): 56 to 92 s each on 8 vCPUs (AMD EPYC, Intel Xeon).", "r²SCAN+rVV10 search for saddles and their ends in the DFT code, with the learned potential PET-MAD choosing the steps (104 atoms): 2,335 s on 16 vCPUs (Intel Xeon).", "rev-vdW-DF2 single point of a molecule in the DFT code, with a search for lower electronic states, 4 runs (8 atoms): 39 to 59 s each on 8 vCPUs (AMD EPYC, Intel Xeon).", "RPBE single point of a molecule in the DFT code, with a search for lower electronic states, 4 runs (8 atoms): 21 to 33 s each on 8 vCPUs (AMD EPYC, Intel Xeon).", "HSE06-D3(BJ) single point of a molecule in the DFT code, with a search for lower electronic states, 4 runs (8 atoms): 44 to 61 s each on 8 vCPUs (AMD EPYC, Intel Xeon).", "ωB97M-V single point of a molecule in the DFT code, with a search for lower electronic states, 2 runs (8 atoms): 223 to 229 s each on 8 vCPUs (AMD EPYC).", "rev-vdW-DF2 single point, with a search for lower electronic states, 4 runs (96 to 104 atoms): 25 to 108 s each on 16 vCPUs (AMD EPYC, Intel Xeon).", "RPBE single point, with a search for lower electronic states, 4 runs (96 to 104 atoms): 19 to 129 s each on 16 vCPUs (AMD EPYC, Intel Xeon).", "HSE06-D3(BJ) single point, with a search for lower electronic states, 3 runs (96 atoms): 14 to 15 s each on one H200.", "ωB97M-V single point, with a search for lower electronic states, 2 runs (96 atoms): 20 to 21 s each on one H200.", "rev-vdW-DF2 single points on 5 structures in the DFT code, with a search for lower electronic states (104 atoms): 225 s on 16 vCPUs (AMD EPYC).", "RPBE single points on 5 structures in the DFT code, with a search for lower electronic states (104 atoms): 160 s on 16 vCPUs (AMD EPYC).", "HSE06-D3(BJ) single points on 5 structures in the DFT code, with a search for lower electronic states (104 atoms): 87 s on one H100.", "ωB97M-V single points on 5 structures in the DFT code, with a search for lower electronic states (104 atoms): 131 s on one H100.", "r²SCAN+rVV10 force constants by finite differences in the DFT code, 6 runs (96 to 104 atoms): 266 to 1,489 s each on 16 vCPUs (AMD EPYC, Intel Xeon).", "r²SCAN+rVV10 force constants by finite differences in the DFT code, 2 runs (8 atoms): 338 to 445 s each on 8 vCPUs (AMD EPYC, Intel Xeon).", "search for bound states with the learned potential PET-MAD and D3(BJ) (104 atoms): 240 s on 16 vCPUs (AMD EPYC).", "HSE06-D3(BJ) single point, with a search for lower electronic states (104 atoms): 21 s on one H100.", "ωB97M-V single point, with a search for lower electronic states, 2 runs (96 to 104 atoms): 24 to 34 s each on one H100.", "search for low forms with the learned potential PET-MAD and D3(BJ) (96 atoms): 831 s on 16 vCPUs (AMD EPYC).", "r²SCAN+rVV10 relaxation of a molecule in the DFT code, with the learned potential OrbMol-v2 choosing the steps, 2 runs (8 atoms): 35 to 36 s each on 16 vCPUs (AMD EPYC).", "a run of the DFT code that needed more memory, 2 runs (8 atoms): 96 to 100 s each on 8 vCPUs (AMD EPYC).", "ωB97M-V single point of a molecule in the DFT code, with a search for lower electronic states, 2 runs (8 atoms): 15 to 22 s each on one H200."]}